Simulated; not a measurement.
{"formula": "K2SrSn4", "space_group": "C2/c", "property": "electric field gradients and quadrupole couplings", "method": {"name": "r²SCAN", "program": "dft", "known_error": "In our tests on 74 crystals, 83 quadrupole couplings of various elements lay typically 10% from the measured ones, and within 25% four times in five, though small ones can be far off."}, "notes": ["The gradients are for atoms at rest. Vzz is the tensor's principal value of largest size. A coupling is the size of eQVzz/h, for the isotope's tabulated quadrupole moment Q (Stone, IAEA, INDC(NDS)-0833, 2021). A site's number counts its element's sites in the structure's order.", "Spin–orbit coupling is left out, which can move the gradients at and beside Sn. In our tests it moved some heavy elements' by next to nothing, and Bi's in Bi₂Se₃ by over half."], "caution": "Some of these results are doubtful; see the notes after them.", "structure": {"cell": {"a": 20.677, "b": 6.868, "c": 6.79, "beta": 96.24}, "sites": [["K", "8f", 0.1995, 0.0567, 0.1657], ["Sr", "4e", 0, 0.268, 0.25], ["Sn", "8f", 0.0707, 0.2239, 0.782], ["Sn", "8f", 0.1428, 0.4751, 0.527]], "relaxed_in": "r²SCAN", "starting_structure": "a guess, made by putting other elements into another crystal's structure, and relaxing or resizing it with learned potentials"}, "values": {"sites": {"K": {"Vzz_1e21_V_per_m2": 2.41, "asymmetry": 0.64, "Vzz_axis": "along c", "isotope": "39K", "quadrupole_coupling_size_MHz": 3.52, "highest_NQR_line_MHz": 1.87}, "Sr": {"Vzz_1e21_V_per_m2": -1.0, "asymmetry": 0.56, "isotope": "87Sr", "quadrupole_coupling_size_MHz": 7.41, "highest_NQR_line_MHz": 1.2}, "Sn1": {"Vzz_1e21_V_per_m2": -8.24, "asymmetry": 0.21}, "Sn2": {"Vzz_1e21_V_per_m2": 14.5, "asymmetry": 0.51}}}, "ground_state": {"method": "r²SCAN", "program": "dft", "energy_above_hull_meV_per_atom": 55, "magnetic_order": "none"}, "notes_on_the_results": {"notes": ["At Sr, Sn1 and Sn2, a coarser mesh of k-points may change the gradient by up to a quarter, or by 0.04 × 10²¹ V/m² where it is small.", "The remaining notes are on the crystal's structure and ground state.", "The ground state's bands, in r²SCAN, touch or overlap only slightly, and that functional can close a real gap."]}, "run_times": {"this_property": ["r²SCAN single point with electric field gradients, 2 runs (14 atoms): 25 s (192 k-points) and 30 s (450 k-points) on 16 vCPUs (Intel Xeon)."]}}